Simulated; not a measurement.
{"material": "amorphous Hf₀.₉La₀.₁O₁.₆₇N₀.₁₉ on 3C-SiC", "family": "amorphous insulators on silicon, germanium and other cubic channels", "design": {"channel": "3C-SiC", "host": "Hf", "guest": "La", "share": 0.1, "nitrogen": 0.1}, "what": "one periodic stack of amorphous Hf₀.₉La₀.₁O₁.₆₇N₀.₁₉ and 3C-SiC(001), with two interfaces", "formula": "Hf25La3C60N7O64Si70", "method": "A stack is periodic, with two abrupt interfaces on 3C-SiC(001), and has no native oxide, interlayer, hydrogen or fixed charge. Both of the channel's faces end in Si. The insulator has just enough extra anions to take the electrons of the faces' cut bonds. The insulator was melted and quenched between the faces by the learned potential PET-MAD, with every mass set to 25 u, under restraints that keep the channel whole, its back bonds free of anions, the anions apart and the film unpolarised. Then r²SCAN relaxed it for up to about eight steps at one k-point, with the channel's inner planes held, and lined up the two sides by the potentials at their atoms. The insulator's edges are medians over 6 cells of the glass alone, which PET-MAD quenched and r²SCAN relaxed. They are from PBE0 with 1/ε∞ of exact exchange, in one snapshot of PET-MAD's zero-point and 300 K vibrations. The channel's edges are HSE06's at r²SCAN's lattice, with the valence edge raised as spin–orbit coupling raises r²SCAN's. The code is our DFT code, but for the channel's lattice and spin–orbit shift and the glass's ε∞, which are VASP's.", "check_against_measurements": {"summary": "This method failed its check, against internal photoemission from one group on 12 channels and photoemission from seven groups on silicon. Between channels, a change in the insulator's conduction edge over the channel's valence edge was 0.68 eV off (root mean square), where 0.5 was allowed and predicting no change gives 0.70. A change of insulator was 0.69 eV off for electrons, against 0.64, and 0.87 for holes, against 0.92. Without silica, both were about twice as far off as predicting no change. Against internal photoemission, the conduction edges of insulators other than silica lay 0.5 eV too low on silicon, on average, and 0.5 eV too high on germanium. Barriers for holes were 0.7 eV too high on average, and Al₂O₃'s and HfO₂'s on silicon 0.9 to 2.3 eV too high. Nine of the alloy channels weren't compared, SiGe among them. The channel's gap, which the barrier for electrons subtracts, is unchecked, as are the density, the permittivity and the bonds.", "properties": {}}, "caveats": ["The potential feels no long-range field, and it sets where the ions near the interface end up, and so the interface's dipole. Melting eight pairs again in r²SCAN moved their mean barriers by up to 0.7 eV, and the standard errors leave that out.", "A stack has a gap if r²SCAN gives it over 0.3 eV at its one k-point. The others are averaged in, and the mean is unsound if they are the majority.", "By our own rule, a cell is partly crystallised if its cations' strongest Bragg peak is over half a perfect crystal's. Glassy ones have 0.15 to 0.4 of it, and some lie between.", "The hybrid's gaps of these glasses can miss those of real films by about 2 eV either way. Silica's is 9.9 eV against a measured 8.9 (Afanas'ev and Stesmans, 2000)."], "this_stack": {"electron_barrier_ev": 2.336, "hole_barrier_ev": 0.548, "r2scan_gap_at_one_k_point_ev": 1.996}, "mean_of_all_stacks": {"electron_barrier_ev": 2.077, "hole_barrier_ev": 0.805, "percent_with_a_gap": 100.0}, "partly_crystallised": false, "strongest_bragg_peak_of_the_cations": 0.354, "mean_atom_of_the_channel_faces": {"bonds_to_insulator_anions": 2.0, "bonds_to_insulator_cations": 0.0, "bonds_along_the_face": 0.0, "share_with_under_four_bonds": 0.0}, "largest_force_left_ev_angstrom": 0.12, "quench_ps": 13.8, "structure_from_learned_potential": {"lattice_angstrom": [[8.708, 4.354, 0.0], [-4.354, 8.708, 0.0], [0.0, 0.0, 28.863]], "sites_fractional": [["Si", 0.0042, 0.9981, 0.451], ["Si", 0.2966, 0.0959, 0.4537], ["Si", 0.1654, 0.378, 0.4517], ["Si", 0.5141, 0.5186, 0.4583], ["Si", 0.4311, 0.8208, 0.4572], ["Si", 0.7176, 0.9049, 0.4484], ["Si", 0.5913, 0.1976, 0.4508], ["Si", 0.8814, 0.2929, 0.4459], ["Si", 0.8006, 0.5988, 0.4458], ["Si", 0.0816, 0.678, 0.4568], ["C", 0.2407, 0.2417, 0.4149], ["C", 0.355, 0.9507, 0.4159], ["C", 0.4509, 0.6574, 0.4191], ["C", 0.5418, 0.3567, 0.4186], ["C", 0.6513, 0.0526, 0.4134], ["C", 0.7538, 0.7513, 0.4118], ["C", 0.8442, 0.4464, 0.411], ["C", 0.9477, 0.1447, 0.4128], ["C", 0.055, 0.8411, 0.4175], ["C", 0.1432, 0.5408, 0.4166], ["Si", 0.0972, 0.1965, 0.3756], ["Si", 0.204, 0.8967, 0.3787], ["Si", 0.2991, 0.5998, 0.3798], ["Si", 0.3939, 0.3011, 0.3786], ["Si", 0.4999, 0.0006, 0.3765], ["Si", 0.5988, 0.7017, 0.3767], ["Si", 0.6918, 0.3993, 0.3762], ["Si", 0.7987, 0.099, 0.3753], ["Si", 0.9052, 0.7994, 0.3762], ["Si", 0.998, 0.4981, 0.3755], ["C", 0.15, 0.05, 0.3394], ["C", 0.45, 0.15, 0.3394], ["C", 0.35, 0.45, 0.3394], ["C", 0.65, 0.55, 0.3394], ["C", 0.55, 0.85, 0.3394], ["C", 0.85, 0.95, 0.3394], ["C", 0.75, 0.25, 0.3394], ["C", 0.05, 0.35, 0.3394], ["C", 0.95, 0.65, 0.3394], ["C", 0.25, 0.75, 0.3394], ["Si", 0.0, 0.0, 0.3017], ["Si", 0.3, 0.1, 0.3017], ["Si", 0.2, 0.4, 0.3017], ["Si", 0.5, 0.5, 0.3017], ["Si", 0.4, 0.8, 0.3017], ["Si", 0.7, 0.9, 0.3017], ["Si", 0.6, 0.2, 0.3017], ["Si", 0.9, 0.3, 0.3017], ["Si", 0.8, 0.6, 0.3017], ["Si", 0.1, 0.7, 0.3017], ["C", 0.25, 0.25, 0.264], ["C", 0.35, 0.95, 0.264], ["C", 0.45, 0.65, 0.264], ["C", 0.55, 0.35, 0.264], ["C", 0.65, 0.05, 0.264], ["C", 0.75, 0.75, 0.264], ["C", 0.85, 0.45, 0.264], ["C", 0.95, 0.15, 0.264], ["C", 0.05, 0.85, 0.264], ["C", 0.15, 0.55, 0.264], ["Si", 0.1, 0.2, 0.2263], ["Si", 0.2, 0.9, 0.2263], ["Si", 0.3, 0.6, 0.2263], ["Si", 0.4, 0.3, 0.2263], ["Si", 0.5, 1.0, 0.2263], ["Si", 0.6, 0.7, 0.2263], ["Si", 0.7, 0.4, 0.2263], ["Si", 0.8, 0.1, 0.2263], ["Si", 0.9, 0.8, 0.2263], ["Si", 1.0, 0.5, 0.2263], ["C", 0.15, 0.05, 0.1886], ["C", 0.45, 0.15, 0.1886], ["C", 0.35, 0.45, 0.1886], ["C", 0.65, 0.55, 0.1886], ["C", 0.55, 0.85, 0.1886], ["C", 0.85, 0.95, 0.1886], ["C", 0.75, 0.25, 0.1886], ["C", 0.05, 0.35, 0.1886], ["C", 0.95, 0.65, 0.1886], ["C", 0.25, 0.75, 0.1886], ["Si", 0.0, 0.0, 0.1509], ["Si", 0.3, 0.1, 0.1509], ["Si", 0.2, 0.4, 0.1509], ["Si", 0.5, 0.5, 0.1509], ["Si", 0.4, 0.8, 0.1509], ["Si", 0.7, 0.9, 0.1509], ["Si", 0.6, 0.2, 0.1509], ["Si", 0.9, 0.3, 0.1509], ["Si", 0.8, 0.6, 0.1509], ["Si", 0.1, 0.7, 0.1509], ["C", 0.25, 0.25, 0.1131], ["C", 0.35, 0.95, 0.1131], ["C", 0.45, 0.65, 0.1131], ["C", 0.55, 0.35, 0.1131], ["C", 0.65, 0.05, 0.1131], ["C", 0.75, 0.75, 0.1131], ["C", 0.85, 0.45, 0.1131], ["C", 0.95, 0.15, 0.1131], ["C", 0.05, 0.85, 0.1131], ["C", 0.15, 0.55, 0.1131], ["Si", 0.1006, 0.1995, 0.0762], ["Si", 0.1989, 0.9022, 0.0768], ["Si", 0.2991, 0.605, 0.0754], ["Si", 0.4022, 0.3049, 0.0746], ["Si", 0.4982, 0.006, 0.0765], ["Si", 0.5962, 0.7038, 0.0744], ["Si", 0.6997, 0.4033, 0.0722], ["Si", 0.8027, 0.1007, 0.0763], ["Si", 0.8992, 0.7962, 0.0752], ["Si", 0.9956, 0.4985, 0.0739], ["C", 0.1522, 0.0509, 0.0392], ["C", 0.4521, 0.1558, 0.0365], ["C", 0.3517, 0.457, 0.036], ["C", 0.6411, 0.5565, 0.0314], ["C", 0.545, 0.8605, 0.0385], ["C", 0.8519, 0.9498, 0.0396], ["C", 0.7597, 0.2493, 0.0351], ["C", 0.0503, 0.3477, 0.0373], ["C", 0.9419, 0.6439, 0.033], ["C", 0.2452, 0.7565, 0.0385], ["Si", 0.0071, 0.9849, 0.0035], ["Si", 0.2973, 0.1065, 0.9994], ["Si", 0.2002, 0.4024, 0.0023], ["Si", 0.4788, 0.534, 0.9937], ["Si", 0.3856, 0.8378, 0.0012], ["Si", 0.6988, 0.9076, 0.0041], ["Si", 0.6107, 0.1867, 0.001], ["Si", 0.9199, 0.2753, 0.9961], ["Si", 0.7805, 0.6233, 0.9911], ["Si", 0.0991, 0.6988, 0.0007], ["Hf", 0.573, 0.6841, 0.6885], ["O", 0.7437, 0.7796, 0.9725], ["Hf", 0.7925, 0.4435, 0.6626], ["N", 0.5076, 0.6931, 0.8756], ["O", 0.5863, 0.8549, 0.4776], ["O", 0.4954, 0.0715, 0.8811], ["Hf", 0.3235, 0.642, 0.9081], ["O", 0.3524, 0.8392, 0.505], ["O", 0.048, 0.8437, 0.9751], ["N", 0.7528, 0.5455, 0.7208], ["O", 0.9938, 0.8572, 0.5697], ["O", 0.925, 0.5683, 0.6314], ["O", 0.5881, 0.7295, 0.7559], ["O", 0.4439, 0.5226, 0.796], ["O", 0.4681, 0.0876, 0.71], ["Hf", 0.4708, 0.3657, 0.6474], ["O", 0.7798, 0.9871, 0.7914], ["O", 0.7465, 0.0395, 0.5985], ["O", 0.1255, 0.698, 0.8987], ["O", 0.7148, 0.7229, 0.5674], ["La", 0.1668, 0.8066, 0.6582], ["O", 0.6035, 0.2843, 0.9565], ["O", 0.7618, 0.549, 0.9412], ["O", 0.4575, 0.5487, 0.5107], ["O", 0.1979, 0.6232, 0.604], ["O", 0.7451, 0.0774, 0.704], ["O", 0.3736, 0.7064, 0.6883], ["Hf", 0.3046, 0.5521, 0.7374], ["O", 0.0131, 0.3369, 0.4784], ["O", 0.7725, 0.2901, 0.7736], ["Hf", 0.0948, 0.4624, 0.6448], ["O", 0.1634, 0.5525, 0.9736], ["O", 0.9288, 0.6414, 0.4772], ["O", 0.7625, 0.3987, 0.5705], ["O", 0.162, 0.6739, 0.5064], ["N", 0.1461, 0.0391, 0.4863], ["Hf", 0.2962, 0.0375, 0.8722], ["O", 0.274, 0.3178, 0.6741], ["O", 0.4481, 0.147, 0.4779], ["O", 0.4579, 0.4853, 0.9393], ["O", 0.4279, 0.6947, 0.9741], ["O", 0.2511, 0.9658, 0.5934], ["O", 0.485, 0.4722, 0.7097], ["O", 0.2617, 0.5164, 0.8569], ["O", 0.1364, 0.5835, 0.6995], ["O", 0.6545, 0.2789, 0.6548], ["O", 0.2256, 0.3668, 0.7661], ["O", 0.9379, 0.3525, 0.9467], ["Hf", 0.6004, 0.0665, 0.6522], ["O", 0.1873, 0.0562, 0.6845], ["O", 0.6596, 0.0433, 0.9722], ["Hf", 0.6165, 0.0963, 0.7635], ["O", 0.9351, 0.8845, 0.6707], ["O", 0.6336, 0.8529, 0.6543], ["Hf", 0.9704, 0.3602, 0.7661], ["O", 0.0124, 0.1197, 0.6212], ["Hf", 0.3538, 0.3434, 0.8299], ["Hf", 0.9532, 0.0582, 0.8172], ["O", 0.6756, 0.5476, 0.4791], ["Hf", 0.1757, 0.879, 0.5377], ["O", 0.2895, 0.1289, 0.8081], ["Hf", 0.824, 0.8498, 0.6076], ["Hf", 0.455, 0.7665, 0.8112], ["Hf", 0.0372, 0.2385, 0.8969], ["O", 0.291, 0.8388, 0.8533], ["Hf", 0.9538, 0.1019, 0.6904], ["O", 0.0075, 0.2907, 0.8322], ["N", 0.3367, 0.9696, 0.9649], ["Hf", 0.629, 0.4477, 0.7714], ["O", 0.0819, 0.0449, 0.8776], ["O", 0.267, 0.3901, 0.4933], ["O", 0.5624, 0.3499, 0.863], ["O", 0.5067, 0.9561, 0.7957], ["O", 0.8329, 0.1464, 0.8752], ["N", 0.0395, 0.1403, 0.7555], ["Hf", 0.6275, 0.5456, 0.5609], ["O", 0.4998, 0.2679, 0.7777], ["La", 0.9018, 0.2172, 0.5615], ["Hf", 0.2646, 0.4993, 0.5523], ["O", 0.4377, 0.1689, 0.6195], ["Hf", 0.1239, 0.6941, 0.8315], ["La", 0.8308, 0.7368, 0.7701], ["Hf", 0.6338, 0.5384, 0.887], ["O", 0.2484, 0.2522, 0.8849], ["O", 0.2413, 0.2561, 0.9751], ["O", 0.723, 0.5592, 0.8232], ["O", 0.7437, 0.2435, 0.4775], ["O", 0.438, 0.448, 0.5856], ["O", 0.6146, 0.5487, 0.6344], ["Hf", 0.2661, 0.1701, 0.7395], ["O", 0.0061, 0.5616, 0.7916], ["O", 0.965, 0.1203, 0.9719], ["N", 0.1537, 0.3415, 0.5856], ["Hf", 0.6439, 0.1859, 0.8977], ["O", 0.8565, 0.9552, 0.4777], ["Hf", 0.2224, 0.1606, 0.6212], ["N", 0.9599, 0.3284, 0.6861], ["O", 0.008, 0.8537, 0.8113], ["O", 0.2696, 0.7149, 0.7779]]}, "structure_after_r2scan": {"lattice_angstrom": [[8.708, 4.354, 0.0], [-4.354, 8.708, 0.0], [0.0, 0.0, 28.863]], "sites_fractional": [["Si", 0.005, 0.9987, 0.4511], ["Si", 0.2978, 0.0966, 0.4542], ["Si", 0.167, 0.3784, 0.4519], ["Si", 0.5161, 0.5175, 0.459], ["Si", 0.4324, 0.8203, 0.4579], ["Si", 0.718, 0.9048, 0.4487], ["Si", 0.5929, 0.1977, 0.451], ["Si", 0.8825, 0.2936, 0.4463], ["Si", 0.8019, 0.5989, 0.4463], ["Si", 0.0828, 0.6774, 0.4569], ["C", 0.2416, 0.2421, 0.415], ["C", 0.3556, 0.9504, 0.4164], ["C", 0.4519, 0.6565, 0.4198], ["C", 0.5431, 0.3565, 0.4188], ["C", 0.652, 0.0525, 0.4136], ["C", 0.7544, 0.7513, 0.4121], ["C", 0.8449, 0.4467, 0.4112], ["C", 0.948, 0.1454, 0.4129], ["C", 0.0553, 0.8413, 0.4177], ["C", 0.144, 0.5407, 0.4167], ["Si", 0.0978, 0.1969, 0.3758], ["Si", 0.2044, 0.8969, 0.379], ["Si", 0.2998, 0.5995, 0.3801], ["Si", 0.3947, 0.3011, 0.3789], ["Si", 0.5002, 0.0006, 0.3769], ["Si", 0.5992, 0.7017, 0.3772], ["Si", 0.6928, 0.3997, 0.3764], ["Si", 0.7991, 0.0992, 0.3756], ["Si", 0.9054, 0.7992, 0.3765], ["Si", 0.9985, 0.4982, 0.3758], ["C", 0.15, 0.05, 0.3394], ["C", 0.45, 0.15, 0.3394], ["C", 0.35, 0.45, 0.3394], ["C", 0.65, 0.55, 0.3394], ["C", 0.55, 0.85, 0.3394], ["C", 0.85, 0.95, 0.3394], ["C", 0.75, 0.25, 0.3394], ["C", 0.05, 0.35, 0.3394], ["C", 0.95, 0.65, 0.3394], ["C", 0.25, 0.75, 0.3394], ["Si", 0.0, 0.0, 0.3017], ["Si", 0.3, 0.1, 0.3017], ["Si", 0.2, 0.4, 0.3017], ["Si", 0.5, 0.5, 0.3017], ["Si", 0.4, 0.8, 0.3017], ["Si", 0.7, 0.9, 0.3017], ["Si", 0.6, 0.2, 0.3017], ["Si", 0.9, 0.3, 0.3017], ["Si", 0.8, 0.6, 0.3017], ["Si", 0.1, 0.7, 0.3017], ["C", 0.25, 0.25, 0.264], ["C", 0.35, 0.95, 0.264], ["C", 0.45, 0.65, 0.264], ["C", 0.55, 0.35, 0.264], ["C", 0.65, 0.05, 0.264], ["C", 0.75, 0.75, 0.264], ["C", 0.85, 0.45, 0.264], ["C", 0.95, 0.15, 0.264], ["C", 0.05, 0.85, 0.264], ["C", 0.15, 0.55, 0.264], ["Si", 0.1, 0.2, 0.2263], ["Si", 0.2, 0.9, 0.2263], ["Si", 0.3, 0.6, 0.2263], ["Si", 0.4, 0.3, 0.2263], ["Si", 0.5, 1.0, 0.2263], ["Si", 0.6, 0.7, 0.2263], ["Si", 0.7, 0.4, 0.2263], ["Si", 0.8, 0.1, 0.2263], ["Si", 0.9, 0.8, 0.2263], ["Si", 1.0, 0.5, 0.2263], ["C", 0.15, 0.05, 0.1886], ["C", 0.45, 0.15, 0.1886], ["C", 0.35, 0.45, 0.1886], ["C", 0.65, 0.55, 0.1886], ["C", 0.55, 0.85, 0.1886], ["C", 0.85, 0.95, 0.1886], ["C", 0.75, 0.25, 0.1886], ["C", 0.05, 0.35, 0.1886], ["C", 0.95, 0.65, 0.1886], ["C", 0.25, 0.75, 0.1886], ["Si", 0.0, 0.0, 0.1509], ["Si", 0.3, 0.1, 0.1509], ["Si", 0.2, 0.4, 0.1509], ["Si", 0.5, 0.5, 0.1509], ["Si", 0.4, 0.8, 0.1509], ["Si", 0.7, 0.9, 0.1509], ["Si", 0.6, 0.2, 0.1509], ["Si", 0.9, 0.3, 0.1509], ["Si", 0.8, 0.6, 0.1509], ["Si", 0.1, 0.7, 0.1509], ["C", 0.25, 0.25, 0.1131], ["C", 0.35, 0.95, 0.1131], ["C", 0.45, 0.65, 0.1131], ["C", 0.55, 0.35, 0.1131], ["C", 0.65, 0.05, 0.1131], ["C", 0.75, 0.75, 0.1131], ["C", 0.85, 0.45, 0.1131], ["C", 0.95, 0.15, 0.1131], ["C", 0.05, 0.85, 0.1131], ["C", 0.15, 0.55, 0.1131], ["Si", 0.101, 0.1986, 0.0761], ["Si", 0.1994, 0.9014, 0.0767], ["Si", 0.2996, 0.6033, 0.0754], ["Si", 0.4031, 0.3037, 0.0745], ["Si", 0.4993, 0.0059, 0.0761], ["Si", 0.5972, 0.7023, 0.0747], ["Si", 0.7011, 0.4019, 0.0722], ["Si", 0.8036, 0.1007, 0.076], ["Si", 0.8998, 0.7956, 0.0754], ["Si", 0.9967, 0.4974, 0.0741], ["C", 0.1531, 0.0503, 0.0396], ["C", 0.4549, 0.1571, 0.036], ["C", 0.353, 0.4542, 0.0366], ["C", 0.6435, 0.5544, 0.0326], ["C", 0.5473, 0.8582, 0.0397], ["C", 0.8527, 0.9485, 0.0404], ["C", 0.7626, 0.2493, 0.0352], ["C", 0.0516, 0.3467, 0.038], ["C", 0.9437, 0.6433, 0.0341], ["C", 0.2462, 0.7545, 0.0395], ["Si", 0.0078, 0.9832, 0.0045], ["Si", 0.2999, 0.1028, 0.9996], ["Si", 0.201, 0.4001, 0.003], ["Si", 0.4829, 0.53, 0.9952], ["Si", 0.389, 0.8333, 0.0029], ["Si", 0.7002, 0.9051, 0.005], ["Si", 0.6156, 0.1867, 0.0003], ["Si", 0.9253, 0.2745, 0.9951], ["Si", 0.7849, 0.6213, 0.9933], ["Si", 0.1005, 0.6975, 0.0015], ["Hf", 0.5796, 0.6851, 0.6915], ["O", 0.7442, 0.7755, 0.9742], ["Hf", 0.7962, 0.4426, 0.6655], ["N", 0.5203, 0.6862, 0.8802], ["O", 0.5877, 0.8557, 0.4783], ["O", 0.5182, 0.0659, 0.8868], ["Hf", 0.3291, 0.6382, 0.9101], ["O", 0.355, 0.8381, 0.506], ["O", 0.0492, 0.8423, 0.9765], ["N", 0.746, 0.5534, 0.7224], ["O", 0.997, 0.8581, 0.5709], ["O", 0.9293, 0.564, 0.6334], ["O", 0.5996, 0.7764, 0.7556], ["O", 0.4621, 0.522, 0.7951], ["O", 0.4656, 0.0664, 0.7131], ["Hf", 0.4762, 0.3627, 0.6494], ["O", 0.7808, 0.9877, 0.7977], ["O", 0.7519, 0.0385, 0.6018], ["O", 0.1247, 0.6824, 0.9012], ["O", 0.7214, 0.7166, 0.5701], ["La", 0.1726, 0.8022, 0.6577], ["O", 0.6213, 0.2827, 0.9551], ["O", 0.7767, 0.5433, 0.9441], ["O", 0.4612, 0.5431, 0.512], ["O", 0.2022, 0.6185, 0.6046], ["O", 0.7467, 0.0703, 0.7087], ["O", 0.3791, 0.7076, 0.6918], ["Hf", 0.311, 0.553, 0.7383], ["O", 0.0148, 0.3361, 0.4787], ["O", 0.8087, 0.3077, 0.782], ["Hf", 0.099, 0.4571, 0.646], ["O", 0.166, 0.551, 0.9759], ["O", 0.9306, 0.6405, 0.4775], ["O", 0.7632, 0.392, 0.5731], ["O", 0.1633, 0.6748, 0.5064], ["N", 0.147, 0.0394, 0.4863], ["Hf", 0.3317, 0.0232, 0.863], ["O", 0.2765, 0.3094, 0.6751], ["O", 0.4499, 0.148, 0.4783], ["O", 0.4685, 0.48, 0.9411], ["O", 0.4301, 0.6891, 0.9763], ["O", 0.2547, 0.9632, 0.5923], ["O", 0.486, 0.4679, 0.7106], ["O", 0.2782, 0.5094, 0.8582], ["O", 0.1425, 0.5796, 0.7003], ["O", 0.6592, 0.276, 0.6596], ["O", 0.2401, 0.3655, 0.7664], ["O", 0.9588, 0.3474, 0.9459], ["Hf", 0.6071, 0.0624, 0.6552], ["O", 0.1874, 0.0485, 0.6832], ["O", 0.6632, 0.0407, 0.9739], ["Hf", 0.6032, 0.06, 0.7676], ["O", 0.9399, 0.8787, 0.6723], ["O", 0.641, 0.8488, 0.6553], ["Hf", 0.9992, 0.3599, 0.7701], ["O", 0.0151, 0.1217, 0.6226], ["Hf", 0.3693, 0.3387, 0.8296], ["Hf", 0.9642, 0.0572, 0.8202], ["O", 0.6777, 0.5474, 0.4798], ["Hf", 0.1763, 0.8779, 0.5368], ["O", 0.3048, 0.1354, 0.8043], ["Hf", 0.8281, 0.8469, 0.6095], ["Hf", 0.4692, 0.7434, 0.8145], ["Hf", 0.0741, 0.2282, 0.8994], ["O", 0.3048, 0.8132, 0.8605], ["Hf", 0.9547, 0.0999, 0.6918], ["O", 0.0408, 0.2845, 0.8353], ["N", 0.3422, 0.9638, 0.9681], ["Hf", 0.6504, 0.4365, 0.7748], ["O", 0.1128, 0.0387, 0.8753], ["O", 0.2683, 0.3897, 0.4938], ["O", 0.5803, 0.3498, 0.8626], ["O", 0.4799, 0.95, 0.8097], ["O", 0.8589, 0.1416, 0.8783], ["N", 0.0496, 0.1338, 0.7559], ["Hf", 0.6318, 0.5413, 0.5628], ["O", 0.5336, 0.252, 0.7808], ["La", 0.9043, 0.2127, 0.5617], ["Hf", 0.2703, 0.4951, 0.5531], ["O", 0.444, 0.1631, 0.6235], ["Hf", 0.1307, 0.6917, 0.8344], ["La", 0.8403, 0.7398, 0.7708], ["Hf", 0.647, 0.535, 0.89], ["O", 0.2862, 0.2374, 0.8845], ["O", 0.2393, 0.2532, 0.9746], ["O", 0.7242, 0.5734, 0.8238], ["O", 0.7445, 0.2439, 0.478], ["O", 0.4419, 0.4445, 0.5877], ["O", 0.6181, 0.5467, 0.6364], ["Hf", 0.2647, 0.1653, 0.7368], ["O", 0.0171, 0.5606, 0.7938], ["O", 0.9672, 0.1168, 0.9727], ["N", 0.1597, 0.3374, 0.5864], ["Hf", 0.6655, 0.1858, 0.897], ["O", 0.8572, 0.956, 0.478], ["Hf", 0.2276, 0.1549, 0.6208], ["N", 0.9646, 0.328, 0.6889], ["O", 0.0172, 0.8521, 0.8131], ["O", 0.2803, 0.7095, 0.7816]]}, "definitions": "The barrier for holes is the channel's valence edge less the insulator's, and that for electrons is the insulator's conduction edge less the channel's. By our own rule, the glass's valence edge passes over one filled level for every 20 anions, which in oxides usually puts it 0.2 to 0.7 eV under the highest, and with nitrogen can put it further. Its conduction edge passes over up to as many empty levels that are spread over fewer than ten atoms.", "run_times": ["r²SCAN and HSE06 on the channel's crystal in our DFT code (8 atoms): 9 s on 16 vCPUs (AMD EPYC).", "melt, quench and vibrations of the glass with PET-MAD, 6 runs (100 atoms): 1,601 to 2,308 s each on 4 vCPUs (AMD EPYC).", "r²SCAN relaxation of the glass in our DFT code, 6 runs (100 atoms): 247 to 992 s each on 16 vCPUs (Intel Xeon).", "levels of the glass in our DFT code, once with HSE06 and twice with dielectric-dependent PBE0, 6 runs (100 atoms): 444 to 2,434 s each on 16 vCPUs (AMD EPYC, Intel Xeon).", "melt and quench of the insulator on the channel with PET-MAD, 10 runs (229 atoms): 585 to 1,123 s each on 16 vCPUs (AMD EPYC, Intel Xeon).", "r²SCAN relaxation of the stack in our DFT code, 10 runs (229 atoms): 126 to 320 s each on 16 vCPUs (AMD EPYC, Intel Xeon)."]}